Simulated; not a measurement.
{"subject": "Segregation of Cl in place of Ni to the metastable form of the coincidence interface of Si-terminated NiSi2(111) with O-terminated α-quartz SiO2(0001)", "series": ["Guests in place of Ni at the metastable form of the coincidence interface of Si-terminated NiSi2(111) with O-terminated α-quartz SiO2(0001), in which the guest changes", "Cl in place of Ni at the interfaces of NiSi2 (fluorite), in which the other material or the faces that meet changes"], "method": "Plane-wave PAW r²SCAN, at a cutoff of 540 eV, with no spin–orbit coupling, zero-point energy or entropy. The periodic cell has 179 sites and one guest for every 0.88 nm² of the interface, 10.1 Å from its images. Its size is fixed, and its second interface, whose atoms are held, is 16.7 Å away across the NiSi2. The learned potential PET-MAD proposed forms at the interface from 40 starts. r²SCAN relaxed 5 of those forms, mostly the likeliest to be lowest. The perfect crystal, in a cell of 96 sites, was searched likewise. Throughout, the perfect crystal included, the guest replaces one Ni atom. It may prefer another sort of site, which isn't compared here. A guest beside a vacancy wasn't tried, and a large one may lie lower there. Nor was it tried on the sites of the SiO2 or inside that, where it may lie lower. Relaxations ran to 0.015 eV/Å, looser than the program's default, on 4 k-points with a Gaussian smearing of 0.25 eV. Each energy is a single point on 24 k-points, at a smearing of 0.15 eV, with a search for lower electronic states, extrapolated to no smearing. In those the program solves a few k-points and interpolates to the rest, which isn't its default, and the search's trials take a coarser mesh. The other cells' meshes are about as dense. The other methods are such single points on r²SCAN's lowest structures, scaled to their own volume of NiSi2: PBEsol (510 eV, lengths × 1.0007) and RPBE (510 eV, lengths × 1.0174). Neighbours are an element's atoms up to 1.25 times as far as its nearest. A segregation energy is a form's energy less that of the guest's lowest form in the perfect crystal, so a negative one means that the interface binds it. Whether the guest would dissolve or precipitate isn't tested.", "known_errors": "In our tests on 6 cases at interfaces, twice the area moved the lowest segregation energy by 0.04 eV on average (8% of the mean size, and at most 0.11 eV), and the change in the work of separation by 0.07 eV on average (8% of the mean size, and at most 0.18 eV). Harder searches on other potentials found a form over 0.05 eV lower, in the bulk or at the interface, in none of 20 random cases, and on the faces in 4 of 20. None of those tests had a compound wire or SiO2. ", "lab_check": "Too few measurements could be compared to pass or fail our segregation energies at interfaces. Against the only one, a loosely measured enthalpy at Al's interface with Al₂O₃, r²SCAN bound the guest too weakly, by 57% of the measured size.", "clean_interface": {"method": "r²SCAN", "surface_cells_of_wire_and_partner": [7, 4], "angle_between_their_shortest_lattice_vectors_deg": 19.1, "wire_strain_percent": 0, "partner_principal_strains_percent": [2.4, 2.4], "wire_thickness_A": 16.7, "partner_thickness_A": 10.9, "wire_atoms_in_a_full_layer": 21, "wire_atoms_added_at_the_interface": 6, "wires_outer_layers": [{"atoms": 27, "spacing_from_the_partners_first_layer_A": 3.19}], "pairs_across_the_interface": {"Ni-O": {"shortest_A": 3.21}, "Ni-Si": {"shortest_A": 3.96}, "Si-O": {"shortest_A": 1.61, "within_2.12_A": {"pairs_per_nm2": 9.1, "mean_A": 1.64}}, "Si-Si": {"shortest_A": 3.0}}, "a_layer_of_the_wire": "It has 3 planes, over which its values are means. The outermost plane is 1.78 Å from the partner's first layer.", "work_of_separation_J_m2": 5.47, "parted_face": "The faces keep the interface's own arrangement or number of atoms, so they aren't both perfect.", "work_of_adhesion_against_a_perfect_face_J_m2": 4.78, "work_of_parting_one_layer_within_the_wire_J_m2": 2.41, "bonds_that_the_partners_bare_face_formed_A": {"O-O": [1.45, 1.45]}, "partner": "Every layer of it has distorted, by 0.23 to 0.83 Å.", "found_by": "learned potentials' searches over translations and the number of the wire's formula units, with the lowest forms relaxed in r²SCAN. The orientation and termination were chosen, and the interface was kept sharp.", "antisites": "The clean interface already has Ni on a site of the crystal's Si (2.4 Å from the plane). Sites here are named by their atoms in the clean cell. So a guest or vacancy in such an atom's place is really on the other sublattice, and its binding includes that antisite's removal, while the other element in its place restores the crystal's order."}, "doubts": ["Some of these results are doubtful; see the notes after them."], "in_the_perfect_crystal": [{"form": "in place of Ni", "r²SCAN": {"site_without_the_guest": {"neighbours": "8 Si at a mean 2.33 Å", "Voronoi_volume_A3": 11.0}, "guest_off_that_site_A": 1.21, "guest_to_neighbours_A": {"Si": [2.15, 2.15, 2.44, 2.44]}, "guest_Voronoi_volume_A3": 15.1, "largest_move_of_the_host_A": 0.54, "guest_Bader_charge_e": -1.11}}], "at_the_interface": [{"form": "in place of Ni, 0.2 Å from the plane (the roomiest site)", "such_places_per_nm2": 1.14, "note": "The guest has parted from the site that it emptied or the atom that it pushed out, so this is two defects.", "r²SCAN": {"site_without_the_guest": {"neighbours": "4 Si at a mean 2.34 Å and 4 Ni at a mean 2.43 Å", "Voronoi_volume_A3": 13.3}, "guest_off_that_site_A": 3.78, "guest_to_neighbours_A": {"Si": [2.09]}, "guest_Voronoi_volume_A3": 22.2, "largest_move_of_the_host_A": 0.53, "guest_Bader_charge_e": -0.78, "segregation_energy_eV": -6.51}}, {"form": "off its site, 0.3 Å from the plane, with one Ni site left empty 3.0 Å away", "such_places_per_nm2": 1.14, "r²SCAN": {"site_without_the_guest": {"neighbours": "6 Si at a mean 2.28 Å and 1 Ni at a mean 2.43 Å", "Voronoi_volume_A3": 13.1}, "guest_off_that_site_A": 2.95, "guest_to_neighbours_A": {"Si": [2.09]}, "guest_Voronoi_volume_A3": 23.5, "largest_move_of_the_host_A": 0.2, "guest_Bader_charge_e": -0.78, "segregation_energy_eV": -5.67}}, {"form": "off its site, 0.5 Å from the plane, with one Ni site left empty 2.9 Å away", "such_places_per_nm2": 1.14, "r²SCAN": {"site_without_the_guest": {"neighbours": "7 Si at a mean 2.32 Å and 1 Ni at a mean 2.58 Å", "Voronoi_volume_A3": 11.8}, "guest_off_that_site_A": 2.89, "guest_to_neighbours_A": {"Si": [2.14], "O": [2.84, 2.86, 3.32, 3.34]}, "guest_Voronoi_volume_A3": 23.4, "largest_move_of_the_host_A": 1.98, "guest_Bader_charge_e": -0.78, "segregation_energy_eV": -5.1}}, {"form": "off its site, 0.7 Å from the plane, with one Ni site left empty 2.2 Å away", "such_places_per_nm2": 1.14, "r²SCAN": {"site_without_the_guest": {"neighbours": "7 Si at a mean 2.30 Å", "Voronoi_volume_A3": 13.0}, "guest_off_that_site_A": 2.17, "guest_to_neighbours_A": {"Si": [2.18], "O": [2.84, 2.89, 3.11, 3.24, 3.45]}, "guest_Voronoi_volume_A3": 20.3, "largest_move_of_the_host_A": 0.36, "guest_Bader_charge_e": -0.75, "segregation_energy_eV": -4.63}}], "lowest_form": {"segregation_energy_eV": {"r²SCAN": -5.67, "PBEsol": -4.88, "RPBE": -4.78}, "agreement": "The methods agree on the sign. In r²SCAN, PBEsol and RPBE the interface binds the guest. They span 0.89 eV, or 16% of the largest."}, "cohesion": {"method": "The cell is parted between its two materials by 13 Å of vacuum, with a dipole correction, and relaxed. The change in the work of separation is the guest's energy on the faces less that in its lowest form at the interface (Rice and Wang's measure), so a positive one strengthens it and a negative one embrittles it. This is ideal brittle parting, with no plasticity, and it matters only as far as the guest gathers there. r²SCAN relaxed 3 of the potential's forms on the faces. The two materials stay joined at the cell's second interface.", "lab_check": "This sort missed its lab check, of the sign of a guest's effect on adhesion. With the guest in the lowest form that counted on either face, r²SCAN (in some cases r²SCAN+rVV10) had the right sign in 12 of 13 cases where it lowers a measured adhesion, and in 6 of 11 where it raises one (3 of 11 before we found values on oxides' faces unsound, and stopped counting them). With the guest kept on the wire's face those were 9 of 13 and 9 of 11. Most of the measurements are loose, and a bare face can be far more reactive than a real one.", "doubts": ["The bare oxygen-rich face is far more reactive than a real one, and the lowest way of pairing its oxygens wasn't searched for.", "Some of these results are doubtful; see the notes after them."], "with_the_guest_on_the_face_of_the_wire": {"form": "0.2 Å beneath the outermost plane of the face of NiSi2, with one Ni site left empty 2.2 Å away", "r²SCAN": {"site_without_the_guest": {"neighbours": "4 Si at a mean 2.31 Å and 4 Ni at a mean 2.43 Å", "Voronoi_volume_A3": 15.8}, "guest_off_that_site_A": 2.24, "guest_to_neighbours_A": {"Ni": [2.24, 2.44]}, "largest_move_of_the_host_A": 1.31, "guest_Bader_charge_e": -0.55, "change_in_work_function_eV": 0.07, "segregation_energy_eV": -7.18}, "change_in_work_of_separation_eV_per_guest": {"r²SCAN": -1.51, "PBEsol": -1.44, "RPBE": -1.55}, "at_this_coverage": {"r²SCAN": {"J_m2": -0.28, "percent_of_the_clean_work": -5.0}}, "agreement": "The methods agree on the sign. In r²SCAN, PBEsol and RPBE it lowers the work of this parting, which may not be the easiest. They span 0.11 eV, or 7% of the largest."}, "with_the_guest_on_the_face_of_the_other_material": "No value is given. That parting may be the easier one.", "notes_on_the_results": {"doubts": ["In r²SCAN, PBEsol and RPBE, on the faces, the cell without the guest is magnetic, and the guest can change its moments.", "The clean NiSi2 parts more easily within itself, so this isn't where the joint would break, and its own atoms may also gain by staying on the other face.", "So its faces are metastable, and the value of a guest that disturbs them is unsure by up to about 1.2 eV."]}}, "structure": {"about": "The lowest form at the interface, relaxed in r²SCAN, in Å, from the guest outwards. The interface is normal to z.", "cell": [[9.52, 3.298, 0.0], [-7.616, 6.596, 0.0], [-0.165, -0.34, 27.524]], "atoms": "Cl 0.00 0.00 0.00; Si -0.64 -0.18 -1.98; O 0.86 0.52 2.80; O -2.01 -2.02 1.05; O 1.72 2.42 1.08; Si 2.13 1.24 2.13; O 2.98 0.05 1.44; O -3.10 0.50 1.07; Si -2.65 -0.80 1.93; Si -0.95 -3.18 0.65; Si 0.76 3.34 0.09; O -1.62 -0.32 3.05; O 0.33 -3.05 1.64; O -0.66 3.37 0.94; Ni -0.66 -2.42 -2.61; Si 1.23 -1.19 -3.21; Si -0.47 1.99 -3.10; Si 3.26 -0.20 -1.78; Ni -2.52 0.93 -2.67; Si -0.25 0.00 3.83; Si 3.76 -0.94 0.44; Ni 1.19 3.10 -2.06; Si 1.23 -3.51 -1.74; Si -2.57 -1.28 -3.26; Si -2.58 3.08 -1.86; Si 3.24 -3.12 -0.36; Si -4.41 1.14 0.31; Si 2.95 1.96 -2.95; Ni -0.81 -4.50 -1.00; Ni 3.09 -2.41 -2.66; Si -4.48 -0.07 -1.75; O 0.20 -1.36 4.62; O 3.01 1.88 3.31; Si 1.29 0.88 -4.67; Si 1.33 -4.15 2.35; O -3.99 -1.38 2.62; O 2.51 -3.23 2.95; O -0.53 1.18 4.89; Ni -0.79 4.29 -2.60; O -2.45 3.47 2.90; Si -0.65 -2.43 -4.86; O 5.26 -1.15 1.11; Si -2.54 0.88 -4.90; Ni 5.07 1.01 -2.57; Si -0.70 -4.66 -3.36; Si -4.46 1.97 -3.33; Ni 1.25 -1.32 -5.62; Ni -0.60 1.96 -5.58; O -5.63 1.28 1.42; O 0.52 3.63 4.74; O 3.87 -1.47 4.41; Si 5.00 -1.24 -3.28; Si -0.58 -2.29 5.69; Si 3.84 -2.97 3.84; Si 0.04 2.44 5.71; O -1.23 -3.59 4.97; Si 3.15 -2.43 -4.90; Ni -2.54 -1.33 -5.67; Si -0.64 -0.22 -6.38; Si -5.00 -1.23 3.86; Si -0.65 4.19 -4.85; O -4.89 0.22 4.55; Ni 3.15 1.97 -5.55; O -1.79 -1.43 6.30; Si 6.15 -2.24 1.94; O -3.84 2.57 5.06; Ni -6.36 0.98 -2.63; O 1.31 1.97 6.59; O 4.90 0.92 4.93; Si 5.08 0.91 -4.82; Si 4.36 -0.45 5.57; Si 3.14 -0.20 -6.36; Si 6.87 -0.15 -1.83; O 3.06 -0.10 6.45; Si 1.27 3.07 -6.35; O -1.21 2.98 6.57; Ni -0.67 -4.60 -5.71; O 0.44 -2.76 6.85; Si -4.52 1.26 5.73; Si 1.25 -3.51 -6.41; Si -2.52 3.07 -6.34; Ni -4.46 1.97 -5.68; O -3.41 0.64 6.70; Ni 5.06 -1.30 -5.64; Si -4.46 -0.24 -6.36; Si 2.22 0.90 7.40; Si -2.53 -0.50 7.38; O 7.27 -1.42 2.81; Si -6.38 0.90 -4.87; Si 1.25 -1.32 -7.95; Si -0.62 1.97 -7.91; O -7.24 1.69 3.40; O 1.22 -0.10 8.21; O -1.42 0.28 8.26; Si -2.55 -1.32 -7.97; O 5.58 -1.10 6.42; Si 1.03 -4.02 7.68; Si 3.15 1.98 -7.90; Ni -0.65 -0.22 -8.73; O -5.85 1.61 6.59; O -3.54 -1.46 8.21; O 3.28 1.77 8.28; Si -0.07 0.26 9.13; Si -0.66 -4.60 -7.99; Ni 3.15 -0.21 -8.69; Ni 1.27 3.08 -8.68; Si -4.46 1.98 -7.97; Si 8.39 -1.57 4.00; O 4.31 -2.68 7.96; Si 6.95 -0.21 -6.41; Si 5.06 -1.30 -7.94; Ni 1.26 -3.51 -8.75; Ni -2.52 3.08 -8.66; Si 1.26 0.90 -9.48; O -0.21 -4.73 8.45; Si 5.79 -2.38 7.40; O 2.07 -3.59 8.83; Ni -4.47 -0.22 -8.70; Si -0.66 -2.42 -9.52; Si -2.56 0.89 -9.47; O 0.34 1.71 9.74; Si 3.18 -2.41 -9.46; Si 3.44 -2.89 9.31; Si -0.64 4.18 -9.47; O -0.35 -0.77 10.35; Si -4.85 -1.58 9.13; O 3.01 -1.54 10.10; Si 5.04 0.89 -9.50; O 4.72 0.31 9.90; Si -0.66 -0.21 -11.08; O -1.99 -3.68 10.29; O -3.24 2.77 10.26; Ni 6.94 -0.21 -8.75; O 6.81 -2.16 8.62; O -4.80 -0.36 10.20; O 0.94 3.91 10.69; Si 0.86 2.29 11.20; Si -6.36 0.87 -9.51; Si 3.15 -0.19 -11.04; Si 1.25 3.09 -11.03; Si 3.75 -0.40 11.06; Si 1.27 -3.53 -11.09; Si -2.53 3.08 -11.02; Ni 1.25 0.92 -11.77; Si -4.46 -0.21 -11.06; Si -0.82 -0.56 11.92; Ni -2.56 0.90 -11.77; Ni -0.64 -2.44 -11.84; Ni 3.20 -2.40 -11.75; Si -2.78 2.79 11.85; Ni -0.64 4.19 -11.75; Si 8.08 -1.67 9.47; Si 1.30 -1.28 -12.51; Si 1.13 -3.81 12.06; Si -4.68 -0.51 11.84; Si -0.66 2.00 -12.62; Ni -0.85 1.70 12.66; Ni 2.88 1.51 12.43; Ni 5.03 0.91 -11.80; Si -2.57 -1.30 -12.58; Ni 1.04 -1.68 12.84; Si 6.95 -0.20 -11.09; Ni -2.77 -1.58 12.72; Si 3.12 1.95 -12.75; Si 1.03 0.52 13.34; Ni -6.37 0.84 -11.83; Si -4.46 2.00 -12.55; Si -0.66 -4.66 -12.63; Si -2.74 0.60 13.28; Si -0.88 -2.76 13.30; Ni -0.81 -4.96 12.67; Si 6.84 -0.39 11.81; Ni 4.97 -1.57 12.64; Si 5.09 -1.30 -12.63; Ni -4.67 1.63 12.77; Si -0.81 3.86 13.36; Si 3.04 -2.70 13.34; Si 4.85 0.61 13.32; Si -6.57 0.43 13.26"}, "notes_on_the_results": {"doubts": ["The clean interface is only metastable. ", "A form at the interface that relaxed about 0.1 eV lower isn't counted, since in it the host slid or rebuilt.", "A form at the interface that relaxed about 0.8 eV lower isn't counted, since in it the guest and another defect lie apart."]}, "run_times": ["relaxations with the learned potential PET-MAD, which propose the guest's sites, 3 runs (96 to 179 atoms): 143 to 1,286 s each on 16 vCPUs (AMD EPYC, Intel Xeon).", "r²SCAN relaxation, 13 runs (96 to 179 atoms): 122 to 1,066 s each on 8 vCPUs (AMD EPYC).", "r²SCAN single point, with a search for lower electronic states, in the DFT code, 2 runs (96 atoms): 524 to 700 s each on 8 vCPUs (AMD EPYC).", "PBEsol stresses of the perfect crystal, for its lattice, in the DFT code (3 atoms): 6 s on 16 vCPUs (AMD EPYC).", "PBEsol single point, with a search for lower electronic states, in the DFT code, 2 runs (96 atoms): 288 to 413 s each on 8 vCPUs (AMD EPYC, Intel Xeon).", "RPBE stresses of the perfect crystal, for its lattice, in the DFT code (3 atoms): 6 s on 16 vCPUs (AMD EPYC).", "RPBE single point, with a search for lower electronic states, in the DFT code, 2 runs (96 atoms): 365 to 368 s each on 8 vCPUs (AMD EPYC, Intel Xeon).", "r²SCAN single point, with a search for lower electronic states, in the DFT code (179 atoms): 811 s on 16 vCPUs (AMD EPYC).", "r²SCAN single point, with a search for lower electronic states, in the DFT code, 7 runs (179 atoms): 39 to 112 s each on one H200.", "PBEsol single point, with a search for lower electronic states, in the DFT code, 5 runs (179 atoms): 21 to 77 s each on one H200.", "PBEsol single point, with a search for lower electronic states, in the DFT code (179 atoms): 597 s on 16 vCPUs (Intel Xeon).", "RPBE single point, with a search for lower electronic states, in the DFT code, 5 runs (179 atoms): 22 to 77 s each on one H200.", "RPBE single point, with a search for lower electronic states, in the DFT code (179 atoms): 441 s on 16 vCPUs (AMD EPYC).", "r²SCAN relaxation (179 atoms): 1,198 s on 16 vCPUs (AMD EPYC).", "r²SCAN relaxation, 6 runs (179 atoms): 29 to 81 s each on one H200.", "r²SCAN single point, with a search for lower electronic states, in the DFT code (179 atoms): 125 s on one H100."]}